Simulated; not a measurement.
{"material": "amorphous Sn₅₈Ge₂₈In₁₄ oxide", "nominal_atomic_percent": {"Ge": 9.56, "In": 4.78, "O": 65.87, "Sn": 19.8}, "how_its_cells_were_made": "The learned potential PET-MAD-S 1.6 cooled 6 melts of about 101 atoms (starting temperature 3200 to 4000 K) at 71 to 89 K/ps, with its pressure corrected to DFT's, to 45% of their starting temperature, and then to 300 K in a few ps. VASP, in r²SCAN+rVV10 without spin, then relaxed each glass's atoms and volume at 0 K. Springs kept the hot anions from pairing. So fast a quench leaves more disorder than a real glass has, and the composition may really crystallise or unmix.", "cell": "Number 2 of 6. One cell's values scatter about the glass's.", "atoms_in_the_cell": {"Ge": 9, "In": 6, "O": 67, "Sn": 20}, "structure": {"method": "A learned potential's quench, last relaxed in r²SCAN+rVV10 by our DFT code.", "cubic_cell_side_angstrom": 10.951, "positions_angstrom": {"Ge": [[0.57, 9.98, 1.21], [4.26, 7.1, 8.44], [0.27, 4.32, 4.69], [5.61, 0.61, 0.81], [7.84, 0.28, 3.09], [3.87, 6.71, 2.09], [6.63, 9.47, 8.02], [8.16, 3.25, 10.69], [7.95, 8.01, 2.68]], "In": [[1.85, 6.52, 6.3], [3.51, 9.86, 6.79], [10.52, 2.4, 2.35], [4.69, 9.65, 3.23], [9.12, 5.67, 1.02], [6.18, 7.88, 0.26]], "O": [[7.38, 6.06, 2.03], [3.39, 1.85, 4.15], [5.25, 5.71, 8.81], [6.27, 8.55, 2.27], [2.2, 10.7, 0.83], [5.25, 9.96, 0.15], [0.66, 5.51, 7.97], [10.15, 9.63, 8.53], [8.72, 6.46, 7.04], [0.1, 4.65, 2.96], [7.99, 3.8, 7.48], [7.67, 9.27, 6.66], [3.7, 1.01, 6.8], [1.87, 7.28, 4.1], [7.32, 8.74, 9.46], [3.35, 10.46, 8.94], [5.13, 8.56, 7.65], [0.62, 8.75, 2.48], [8.61, 9.67, 3.1], [4.68, 8.82, 5.1], [0.12, 10.75, 5.56], [4.58, 3.45, 5.59], [8.6, 5.08, 4.19], [6.93, 2.12, 5.83], [8.32, 7.89, 0.72], [6.71, 3.42, 0.65], [10.38, 3.51, 9.08], [4.38, 7.82, 10.08], [8.09, 1.84, 9.71], [0.66, 2.43, 4.26], [2.57, 2.45, 9.84], [2.44, 5.75, 1.79], [6.18, 0.2, 8.18], [5.56, 2.76, 8.24], [2.02, 4.94, 10.16], [0.4, 0.41, 2.41], [6.35, 5.37, 6.0], [10.18, 8.47, 5.35], [2.62, 10.32, 3.86], [4.78, 6.13, 3.51], [6.53, 3.42, 3.59], [1.66, 2.58, 1.63], [6.28, 0.22, 4.02], [4.93, 1.68, 10.62], [9.05, 0.87, 6.95], [3.61, 8.41, 1.8], [3.1, 3.79, 7.63], [4.46, 0.59, 2.19], [8.33, 4.95, 10.05], [7.35, 7.59, 4.46], [5.02, 6.08, 0.89], [9.91, 3.57, 5.76], [8.98, 1.49, 3.68], [1.88, 8.74, 6.3], [9.56, 7.13, 3.02], [1.94, 4.46, 5.31], [7.24, 0.68, 1.45], [4.28, 3.57, 1.9], [0.07, 6.35, 0.73], [10.08, 10.12, 0.29], [1.08, 2.21, 7.01], [1.47, 8.5, 10.71], [0.01, 5.98, 5.31], [2.5, 7.24, 8.41], [9.43, 3.46, 0.98], [10.05, 6.99, 9.43], [4.04, 6.4, 6.56]], "Sn": [[4.1, 1.42, 8.84], [7.4, 1.86, 7.84], [10.47, 1.66, 5.75], [9.3, 8.74, 10.06], [5.41, 2.02, 4.42], [5.01, 4.47, 7.29], [1.07, 6.71, 9.83], [9.45, 5.14, 8.31], [1.34, 3.59, 8.64], [9.12, 6.76, 5.12], [9.59, 9.81, 6.71], [0.69, 6.62, 2.61], [5.51, 7.01, 5.16], [5.99, 4.62, 2.03], [2.72, 2.69, 5.88], [2.84, 3.82, 0.63], [2.42, 0.96, 2.58], [1.07, 9.17, 4.49], [7.73, 3.92, 5.42], [3.3, 9.39, 10.68]]}}, "density": {"method": "The volume that VASP's r²SCAN+rVV10 gave after the learned potential's quench.", "known_error": "It was 4% from the measured density (root mean square) in 45 oxide glasses and dense films.", "g_per_cm3": 6.05}, "thermal_conductivity": {"method": "Calculated by the harmonic theory of Allen and Feldman, in r²SCAN+rVV10 without spin, by our plane-wave PAW DFT code. That relaxed the cell's atoms again at its volume, to 0.003 eV/Å, and found its force constants by perturbation theory, at 500 eV and Γ. They were interpolated to 4×4×4 wavevectors, with the long-ranged forces of the Born charges. A mode's diffusivity sums its couplings to the others by the heat flux, and we gave that sum's delta function a Gaussian's standard deviation of 1.1 meV, which is four spacings of the lower half of the modes. The modes have Bose–Einstein statistics, and the structure is frozen at every temperature. Anharmonicity, the long free paths of sound waves, any electrons' heat and a film's interfaces are left out.", "known_error": "It usually reads low, and it failed its check on films. For about 55 bulk oxide glasses at room temperature, it gave a median 0.8 of the measured value, and 0.65 to 1.1 for eight in ten. About a quarter of those were measured as diffusivities, which we multiplied by our own heat capacities. For 19 oxide and nitride films the median was 0.8 too, but that range was 0.5 to 1.6, and it predicted the changes between one laboratory's films no better than assuming none. In–Zn and In–Ga–Zn oxides read 0.45 to 0.75, and no oxide of Hf or Zr could be checked. Other temperatures are nearly unchecked, and the cold values can be much lower still, as Si₃N₄'s was at 100 K.", "at_300_k_w_per_m_k": 0.736, "along_x_y_and_z_at_300_k_w_per_m_k": [0.736, 0.742, 0.73], "by_temperature_w_per_m_k": {"100 K": 0.408, "150 K": 0.54, "200 K": 0.63, "250 K": 0.692, "300 K": 0.736, "400 K": 0.791, "500 K": 0.821, "600 K": 0.839}}, "dielectric_response": {"method": "Perturbation theory in r²SCAN+rVV10 by our DFT code, on a shifted 2×2×2 mesh, with the ions' part from the harmonic modes at Γ. One soft mode can dominate that part in a cell.", "known_error": "These weren't themselves checked against measurements. In 356 oxide cells both constants were a median 2% above those of a method in VASP, whose static constant erred by about 25% against measured oxides. That one was 1.6 to 1.8 times too high for five of nine films with much La or Zr, and only 0.4 to 0.6 of the four highest measured constants, those of Nb₂O₅, SrTa₂O₆, LaLuO₃ and a bismuth borate.", "electronic_dielectric_constant": 4.02, "static_dielectric_constant": 14.3, "mean_born_charges_e": {"Ge": 3.58, "In": 3.43, "O": -2.01, "Sn": 4.09}}, "run_times": ["r²SCAN+rVV10 relaxation, perturbation theory with a field and Allen–Feldman sums in our DFT code (102 atoms): 783 s on 16 vCPUs (AMD EPYC)."]}